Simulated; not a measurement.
{"formula": "Ta2Sb5S12", "space_group": "C2/m", "property": "relaxed structure and formation energy", "method": {"name": "r²SCAN+rVV10", "program": "dft"}, "notes": ["A learned potential took the relaxation's first steps, and DFT finished it. No distortion of lower symmetry was looked for, except any that an order of spins or orbitals brings, so the crystal may be unstable against one.", "The values with spin–orbit coupling rest on a further run, with no atom moved. All the others leave it out.", "The hull is built from a list of measured and predicted phases of these elements, in the same method. Most of those were relaxed by a learned potential and then loosely by DFT, which in a few left the potential's cell as it was.", "In our tests the cohesive energies of 22 transition metals missed by 0.4 eV per atom on average, and a compound carries its elements' errors in proportion.", "The states at the Fermi level are averaged over about 0.1 eV.", "A label such as Sb1 counts that element's sites, in the structure's order.", "The formation energy is relative to bcc Ta, rhombohedral Sb and orthorhombic S₈.", "Our list of phases has no other structure of this formula, so none was compared."], "structure": {"cell": {"a": 19.659, "b": 6.989, "c": 6.548, "beta": 95.47}, "sites": [["Ta", "4g", 0, 0.2444, 0], ["Sb", "2c", 0, 0, 0.5], ["Sb", "4i", 0.1956, 0, 0.577], ["Sb", "4i", 0.3304, 0, 0.0105], ["S", "4i", 0.0727, 0, 0.1802], ["S", "4i", 0.4309, 0, 0.8045], ["S", "8j", 0.0747, 0.2567, 0.7269], ["S", "8j", 0.2274, 0.2545, 0.2467]], "relaxed_in": "r²SCAN+rVV10", "before_relaxation": {"source": "a calculated one from the Alexandria database", "space_group": "C2/m", "cell": {"a": 20.536, "b": 7.026, "c": 6.711, "beta": 100.12}, "sites": [["Ta", "4g", 0, 0.2449, 0], ["Sb", "2c", 0, 0, 0.5], ["Sb", "4i", 0.2012, 0, 0.5381], ["Sb", "4i", 0.3362, 0, 0.0131], ["S", "4i", 0.0695, 0, 0.1963], ["S", "4i", 0.4276, 0, 0.8052], ["S", "8j", 0.07, 0.2579, 0.7453], ["S", "8j", 0.2306, 0.2487, 0.2426]]}}, "values": {"formation_energy_eV_per_atom": -0.488, "energy_above_hull_meV_per_atom": 109, "cohesive_energy_eV_per_atom": 4.05, "band_gap_eV": 0.0, "states_at_fermi_level_per_eV_per_atom": 0.18, "unenhanced_sommerfeld_coefficient_mJ_per_K2_per_mol_of_atoms": 0.42, "density_g_per_cm3": 5.03, "volume_Å3_per_atom": 23.57, "magnetic_order": "none", "formation_energy_with_spin_orbit_eV_per_atom": -0.481, "band_gap_with_spin_orbit_eV": 0.0, "states_at_fermi_level_with_spin_orbit_per_eV_per_atom": 0.18, "dimensions_of_bonding": 3, "is_polar": false, "nearest_neighbours_Å": {"Ta–S": 2.42, "Sb–S": 2.5}, "neighbours": {"Ta": "6 S (2 at 2.42, 2 at 2.46 and 2 at 2.52 Å) [TaS₆ octahedron]", "Sb1": "6 S (2 at 2.65 and 4 at 2.68 Å) [SbS₆ octahedron, angles 83 to 97°]", "Sb2": "6 S (2 at 2.50, 2 at 2.91 and 2 at 3.20 Å, the nearest two 87° apart) [1 more S at 3.37 Å]", "Sb3": "7 S (3 at 2.50 to 2.59 and 4 at 2.95 to 3.20 Å)", "S1 and S2": "2 Ta at 2.46 to 2.52 Å and 1 Sb at 2.50 to 2.65 Å", "S3": "1 Ta at 2.42 Å and 3 Sb (1 at 2.68, 1 at 2.95 and 1 at 3.20 Å)", "S4": "4 Sb (2 at 2.50 to 2.59 and 2 at 2.91 to 3.20 Å, the nearest two 93° apart)"}, "shortest_distances_of_other_pairs_Å": {"Ta–Ta": 3.42, "Ta–Sb": 3.69, "Sb–Sb": 3.69}, "lowest_mixture_of_other_formulas": [{"formula": "Sb2S3", "space_group": "Pnma", "share_of_atoms": 0.658, "formation_energy_eV_per_atom": -0.319, "structure_is_from": "the Materials Project"}, {"formula": "TaS2", "space_group": "P6_3/mmc", "share_of_atoms": 0.237, "formation_energy_eV_per_atom": -1.209, "structure_is_from": "the Materials Project"}, {"formula": "TaS3", "space_group": "P2_1/m", "share_of_atoms": 0.105, "formation_energy_eV_per_atom": -0.964, "structure_is_from": "the Materials Project"}], "energy_above_that_mixture_meV_per_atom": 109}, "notes_on_the_results": {"notes": ["Through its 6 S, Ta shares edges with 2 Ta and 4 Sb, and corners with 2 Sb. Through its 6 S, Sb1 shares edges with 4 Ta and 2 Sb, and corners with 4 Sb (Sb–S–Sb 173°). Through its 6 S, Sb2 shares edges with 7 Sb, and corners with 2 Ta and 2 Sb (Sb–S–Sb 141°). Through its 7 S, Sb3 shares edges with 2 Ta and 6 Sb, and corners with 4 Sb.", "The strongest bonds, judged by their lengths, form a three-dimensional network, which would be layers without the Sb–S bonds of 2.91 Å or more.", "No lower state came from starting with parallel spins."], "on_the_method": {"known_error": "On compounds with a large volume per atom in our tests, it missed measured formation enthalpies by 0.06 eV per atom and volumes by 1.7% on average. Its competing phases and elements may have used any of our builds. Put on one zero, their energies agreed within 0.13 meV per atom in nine of ten, but about one magnetic run in fifty ended in another state."}}, "run_times": {"relaxation_and_ground_state": ["The learned potential PET-MAD, first guess at the structure, which DFT may not use (19 atoms): 12 s on 4 vCPUs (AMD EPYC).", "r²SCAN+rVV10 single point, 4 runs (19 atoms): from 8 s (75 k-points, light settings) to 14 s (75 k-points, spin-polarised, light settings) on 16 vCPUs (AMD EPYC), summing to 45 s.", "r²SCAN+rVV10 relaxation, 3 runs (19 atoms): from 36 s (192 k-points, 7 steps) to 42 s (100 k-points, 12 steps) on 16 vCPUs (AMD EPYC), summing to 1.9 min.", "r²SCAN+rVV10 single point with band energies (19 atoms, 96 k-points, bands at 157 k-points): 29 s on 16 vCPUs (AMD EPYC).", "r²SCAN+rVV10 single point with density of states (19 atoms, 50 k-points, 400-point k-mesh for the density of states): 13 s on 16 vCPUs (AMD EPYC).", "r²SCAN+rVV10+SOC single point with density of states (19 atoms, 50 k-points, 400-point k-mesh for the density of states): 69 s on 16 vCPUs (AMD EPYC).", "Together these used 73 vCPU-minutes."]}}